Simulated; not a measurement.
{"formula": "FeRh2Pt", "space_group": "P4/mmm", "property": "electric field gradients and quadrupole couplings", "method": {"name": "r²SCAN", "program": "dft", "known_error": "These runs use the DFT code's usual PAW data, as the ground state did."}, "notes": ["The gradients are for atoms at rest. Vzz is the tensor's principal value of largest size.", "Spin–orbit coupling is left out, which can move the gradients at and beside Pt. In our tests it moved some heavy elements' by next to nothing, and Bi's in Bi₂Se₃ by over half.", "We haven't compared a gradient at Pt with measurement, so the known error doesn't cover it.", "The gradients are those of the magnetic state, whose order, uneven filling of the orbitals or slight distortion can give a site a gradient or an asymmetry that the structure's symmetry forbids. Where it makes a site's atoms differ, the largest is given.", "The remaining notes are on the crystal's structure and ground state.", "r²SCAN can give a metal moments that are too large, or that the real one lacks, and can choose the wrong order."], "caution": "Some of these results are doubtful; see the notes after them.", "structure": {"cell": {"a": 3.827, "c": 3.786}, "sites": [["Fe", "1a", 0, 0, 0], ["Rh", "2e", 0, 0.5, 0.5], ["Pt", "1c", 0.5, 0.5, 0]], "relaxed_in": "r²SCAN", "starting_structure": "a calculated one from the Alexandria database"}, "values": {"sites": {"Fe": {"Vzz_1e21_V_per_m2": -0.74, "asymmetry": 0.0}, "Rh": {"Vzz_1e21_V_per_m2": 0.78, "asymmetry": 0.53}, "Pt": {"Vzz_1e21_V_per_m2": -2.57, "asymmetry": 0.0, "Vzz_axis": "along c"}}}, "ground_state": {"method": "r²SCAN", "program": "dft", "energy_above_hull_meV_per_atom": 0, "magnetic_order": "ferromagnetic"}, "notes_on_the_results": {"notes": ["By Löwdin's projections in the DFT code, Pt's d orbitals hold 8.91 electrons, and dxy + dx²−y² − (dxz + dyz)/2 − dz² is +0.04, with z along the axis of Vzz. These counts move charge from anions to cations, so they compare only between sites with like neighbours, and to about 0.03 electron. A positive imbalance makes Vzz more positive, but uneven p orbitals, which aren't counted, often outweigh it.", "The gradient at Pt is what is left of large parts that cancel.", "At Fe and Rh, a coarser mesh of k-points may change the gradient by up to a quarter, or by 0.04 × 10²¹ V/m² where it is small."]}, "run_times": {"this_property": ["r²SCAN single point with electric field gradients (4 atoms, 17,640 k-points, spin-polarised): 44 s on 16 vCPUs (Intel Xeon).", "r²SCAN single point with electric field gradients on a coarser k-mesh as a check (4 atoms, 6,750 k-points, spin-polarised): 1.9 min on 4 vCPUs (Intel Xeon).", "r²SCAN single point (4 atoms, 3,718 k-points, spin-polarised): 1.7 min on 4 vCPUs (AMD EPYC).", "Together these used 26 vCPU-minutes."]}}